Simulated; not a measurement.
{"formula": "Mg2Al2Po5", "space_group": "P-3m1", "property": "Bader charges", "method": {"name": "r²SCAN+rVV10, with Bader's analysis of the density", "program": "our DFT code", "known_error": "In our tests on over 100 crystals, our DFT code's and VASP's mean charges of an element differed by 0.01 e in the median, and by about 0.3 e at most, in perchlorates, where our DFT code's match a calculation with all the electrons."}, "notes": ["Sites are numbered by element in the order of the structure's list, and are given only where an element's atoms differ by 0.05 e or more.", "A Bader charge is not an oxidation state: in a salt it's usually smaller, and in an alloy it also counts how the atoms share the space.", "Our own script averages the atoms' charges, and gives any maximum of the density on a bond between two like atoms of a non-metal or metalloid to those atoms.", "The values leave out spin–orbit coupling.", "The remaining notes are on the crystal's structure and ground state.", "Nearly all the compounds of Po from which the hull is built are copies of like elements' compounds, so a missing competing phase is likelier than usual.", "Without spin–orbit coupling, the gap in r²SCAN+rVV10 of a compound of Pb, Bi or Po can be far wider than the real one, as it is in PbTe and Bi₂Te₃.", "With spin–orbit coupling a gap in r²SCAN+rVV10 is usually too narrow, so it needn't be nearer the real one than the gap without."], "values": {"mean_charges_e": {"Mg": 1.6, "Al": 1.72, "Po": -1.33}, "charges_of_unlike_sites_e": {"Po1": -1.54, "Po2": -1.15, "Po3": -1.4}, "mean_basin_volumes_Å3": {"Mg": 7.1, "Al": 11.7, "Po": 51.2}}, "structure": {"cell": {"a": 4.353, "c": 17.894}, "sites": [["Mg", "2d", "1/3", "2/3", 0.0998], ["Al", "2d", "1/3", "2/3", 0.6684], ["Po", "1a", 0, 0, 0], ["Po", "2d", "1/3", "2/3", 0.4019], ["Po", "2d", "1/3", "2/3", 0.8146]], "relaxed_in": "r²SCAN+rVV10", "starting_structure": "a calculated one, made by putting other elements into a structure from the Materials Project or the Crystallography Open Database, with its cell estimated from like compounds, by learned potentials and a fit to DFT's volumes"}, "ground_state": {"method": "r²SCAN+rVV10", "program": "our DFT code", "energy_above_hull_meV_per_atom": 42, "magnetic_order": "none"}, "run_times": {"this_property": ["Our DFT code, r²SCAN+rVV10 single point with Bader charges (9 atoms, 225 k-points): 35 s on 4 vCPUs (Intel Xeon)."]}}